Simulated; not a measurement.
{"formula": "ZnTiO3", "space_group": "R3c", "property": "point defect", "of": {"defect": "Co on Zn's site"}, "method": {"name": "r²SCAN supercell at one k-point, searched from several starting structures in PBEsol, relaxed in VASP, given its energies by single points in our DFT code, corrected for its size, and set against HSE06's band edges", "program": "VASP 6.6.1 for the supercells' structures, with our DFT code for their energies, our DFT code for the band edges and the permittivity, and pydefect 0.10.1 for the correction", "known_error": "Twenty-nine levels of Ti to Cu, nearly all in tetrahedral semiconductors, were 0.2 eV from measured ones on average, but both in gaps of over 3.5 eV were 0.8 too high; formation energies were 0.5 eV off for Schottky and Frenkel pairs, nearly all in halides, and a like calculation of neutral oxygen vacancies was 0.8 eV off. All those tests but the oxygen vacancies' had VASP's energies for the supercells, and not our DFT code's. The cells weren't relaxed again in our DFT code, which would usually change the energies only slightly. A capture's relaxation and emission peak are more sensitive to that."}, "notes": ["Charges from +3 to −1 were calculated, in a supercell of 80 atoms whose images lie 10.2 Å apart. There, at one mean-value k-point, away from Γ, VASP relaxed 21 defect structures with PBEsol, and then, with r²SCAN, the best at each charge that the defect held. A relaxation stops, often at its first step in the second functional, once it is predicted to gain under 4 meV more in the first or 8 meV in the second, and that gain is counted. One that runs out of steps may have up to 50 meV left. The size correction (after Kumagai and Oba) uses a static permittivity of 28 to 37 by axis.", "Where Co has a partly filled d or f shell, its levels are less sure, since r²SCAN misplaces such a shell.", "The remaining notes are on the crystal's structure and ground state.", "A real form can lie above another if it is made at high pressure or temperature. DFT can also misrank two forms, as r²SCAN puts rutile above anatase, and hcp Co above bcc.", "In a wide-gap oxide of Ti, V, Nb, Ta, Mo or W, the gap in r²SCAN is typically 0 to 15% below the measured edge of absorption, by our tests."], "caution": "Some of these results are doubtful; see the notes after them.", "values": {"host_band_gap_eV": 4.57, "stable_charges": [3, 2, 1, 0, -1], "further_charges_may_be_stable": true, "transition_levels": [{"charges": "+3/+2", "above_valence_band_eV": 0.76, "below_conduction_band_eV": 3.81}, {"charges": "+2/+1", "above_valence_band_eV": 1.21, "below_conduction_band_eV": 3.36}, {"charges": "+1/0", "above_valence_band_eV": 2.24, "below_conduction_band_eV": 2.33}, {"charges": "0/-1", "above_valence_band_eV": 3.56, "below_conduction_band_eV": 1.01}], "formation_energy_with_fermi_level_at_valence_band_top_eV": {"+3": -4.16, "+2": -3.4, "+1": -2.19, "0": 0.05, "-1": 3.61}, "formation_energy_with_fermi_level_in_mid_gap_eV": 0.05, "growth_for_these_energies": {"favours_the_defect": "most", "chemical_potentials_from_elements_at_0_K_eV": {"Co": 0.0, "Zn": -0.86}, "in_equilibrium_with": ["the phases into which the crystal would decompose, in its place", "elemental Co", "solid Zn₂Ti₃O₈ from the Materials Project", "solid ZnCo₂O₄ from the Materials Project"]}, "unpaired_electrons": {"+3": 2, "+2": 1, "+1": 0, "0": 3, "-1": 2}, "capture_of_a_carrier": {"charge_before": 2, "captures": "electron", "zero_phonon_line_eV": 3.36, "relaxation_energy_eV": 0.59, "mean_phonon_energy_meV": 75, "huang_rhys_factor": null, "classical_barrier_to_nonradiative_capture_eV": null, "emission_peak_if_radiative_eV": 2.77, "emission_width_at_300_K_eV": 0.52}}, "structure": {"cell": {"a": 5.083, "c": 13.752}, "sites": [["Zn", "6a", 0, 0, 0], ["Ti", "6a", 0, 0, 0.2204], ["O", "18b", 0.0429, 0.3434, 0.2829]], "relaxed_in": "r²SCAN", "starting_structure": "a calculated one from the Materials Project"}, "ground_state": {"method": "r²SCAN", "program": "our DFT code", "energy_above_hull_meV_per_atom": 35, "magnetic_order": "none"}, "notes_on_the_results": {"notes": ["Aligned by the mean electrostatic potential, HSE06's valence-band top lies 0.78 eV below r²SCAN's, and its conduction-band bottom 0.54 eV above r²SCAN's, whose gap is 3.25 eV with the supercell's settings. Unless it is said below, a deep level stays put while those edges move, so its depth changes by that edge's shift.", "The formation energies and levels are from single points in our DFT code with r²SCAN, at the same k-point, on the structures that VASP relaxed: the perfect cell's and the defect's at charges of +3, +2, +1, 0 and −1. The elements' energies are our DFT code's too, as the chemical potentials are. The structures, the spins, the orbitals that decide which states count and the relaxation that follows a capture are VASP's. So are r²SCAN's own gap and band edges above, and the energy by which the perfect crystal traps a carrier, which therefore compares only roughly with the energies here.", "At a charge of +1, it has 6 O at 1.92 to 1.97 Å, where Zn had 6 O at 2.01 to 2.24 Å, and lies 0.3 Å off the site. At a charge of 0, with three unpaired electrons and 89% of the atoms' spin on one Co, it has 6 O at 2.02 to 2.17 Å, where Zn had 6 O at 2.01 to 2.24 Å. At a charge of +2, with one unpaired electron and 84% of the atoms' spin on one Co, it has 6 O at 1.91 Å, where Zn had 6 O at 2.01 to 2.24 Å, and lies 0.3 Å off the site. At a charge of +3, with two unpaired electrons and 57% of the atoms' spin on one Co, it has 6 O at 1.78 to 1.94 Å, where Zn had 6 O at 2.01 to 2.24 Å, and lies 0.3 Å off the site. At a charge of −1, with two unpaired electrons and 81% of the atoms' spin on one Co, it has 6 O at 2.11 Å, where Zn had 6 O at 2.01 to 2.24 Å, and lies 0.3 Å off the site.", "These energies put the crystal 35 meV per atom above its competing phases of other formulas, so it is taken as level with them, which narrows the chemical potentials' range or fixes them.", "At a charge of +2 the defect can capture an electron from the conduction-band bottom, which frees 3.36 eV. The atoms then move, by 1.0 amu^½ Å in mass-weighted distance, and give 0.59 eV to phonons, so the emission peaks at 2.77 eV. Of that relaxation, 0.28 eV is the correction for the cell's size, mostly for the ions' polarisation beyond it. The motion and its forces are only those within the cell. By the forces that set off that motion, the phonons' mean energy is 75 meV. That makes the band 0.50 eV wide at half its height in the cold, and 0.52 eV at 300 K. The classical barrier to capture and the Huang–Rhys factor are too sensitive to the small forces that were left on the initial structure to be given. Any error in HSE06's gap passes into these energies. Stiff modes rule the phonons' mean energy, so a Huang–Rhys factor made from it would be a lower bound. This isn't the light of a transition within Co's own d or f shells, which wasn't calculated. The electron is taken from its band's edge, though by this method it first traps itself in this crystal, by 0.46 eV, which would lower the zero-phonon line by as much. In our tests in GaN, this method's emission peaks were 0.15 to 0.9 eV too low.", "O₂ is taken as no richer than at 1000 K and 1 bar, and all else is at 0 K. With the Fermi level less than 2.19 eV above the valence-band top, or less than 0.96 eV below the conduction-band bottom, its energy is below zero, so it would form until it had pushed the Fermi level back.", "The level (+3/+2) lies inside r²SCAN's own valence band, and would leave the gap if it moved with that edge to HSE06's. No charge more positive than +3 was calculated, though it may reach one, so a level may be missing, and the formation energy too high. Only the nearest neighbours are listed, so longer bonds may be left out. In such a compound of Ti, HSE06's gap may be too wide as well as too narrow, and the levels' depths err with it. The edges' error also passes into the formation energies of charged states, and of those with a shallow or localised carrier.", "The remaining notes are on the crystal's structure and ground state.", "Another structure of this formula, one from the Materials Project in space group R-3, lies 26 meV per atom below the crystal."]}, "run_times": {"this_property": ["Our DFT code, r²SCAN single point, 7 runs: from 6 s (10 atoms, 108 k-points) to 82 s (80 atoms, 1 k-point, spin-polarised) on 4 vCPUs (Intel Xeon), summing to 5.7 min.", "Our DFT code, HSE06 single point with band energies (10 atoms, 4×4×4 k-mesh, bands at 2 k-points): 19 s on 16 vCPUs (AMD EPYC).", "Our DFT code, r²SCAN single point with band energies (10 atoms, 6×6×6 k-mesh, bands at 4 k-points): 11 s on 4 vCPUs (AMD EPYC).", "Our DFT code, r²SCAN DFPT Γ-point phonons, permittivity and Born charges with their ground state (10 atoms, 108 k-points, further k-points of its own for the field's response): 24 s on 4 vCPUs (AMD EPYC 9R45).", "pydefect, finite-size charge corrections, 26 runs: 2 to 3 s each on 4 vCPUs (AMD EPYC), summing to 58 s.", "Its runs, timed or not, include those on the perfect crystal, and any on an element, but not those behind its hull of competing phases."]}}